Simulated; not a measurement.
{"formula": "Ag25Bi3O18", "space_group": "P-3", "property": "point defect", "of": {"defect": "O vacancy", "site": ["O", "6g", 0.0756, 0.1715, 0.7032]}, "method": {"name": "r²SCAN supercell at one k-point, searched from several starting structures in PBEsol, corrected for its size, and set against HSE06's band edges", "program": "VASP 6.6.1, with our DFT code for the band edges and the permittivity, and pydefect 0.10.1 for the correction", "known_error": "Seven anion vacancies' levels were 0.6 eV from measured ones on average; formation energies were 0.5 eV off for Schottky and Frenkel pairs, nearly all in halides, and a like calculation of neutral oxygen vacancies was 0.8 eV off."}, "notes": ["The remaining notes are on the crystal's structure and ground state.", "r²SCAN puts Cu's and Ag's filled d levels too high, so such a compound's gap is typically 0.8 to 1.5 eV too narrow, and can close."], "caution": "Some of these results are doubtful; see the notes after them.", "values": {"host_band_gap_eV": 1.1, "stable_charges": [0], "further_charges_may_be_stable": true, "transition_levels": [], "formation_energy_with_fermi_level_at_valence_band_top_eV": {"0": 0.68}, "formation_energy_with_fermi_level_in_mid_gap_eV": 0.68, "growth_for_these_energies": {"chemical_potentials_from_elements_at_0_K_eV": {"O": -0.38}, "in_equilibrium_with": ["solid Ag₅BiO₄ from the Materials Project", "solid Ag₃O from the Materials Project"]}}, "structure": {"cell": {"a": 11.59, "c": 6.276}, "sites": [["Ag", "1a", 0, 0, 0], ["Ag", "3e", 0.5, 0, 0], ["Ag", "3f", 0.5, 0, 0.5], ["Ag", "6g", 0.0186, 0.2676, 0.1551], ["Ag", "6g", 0.0501, 0.7439, 0.3382], ["Ag", "6g", 0.234, 0.4831, 0.7465], ["Bi", "1b", 0, 0, 0.5], ["Bi", "2d", "1/3", "2/3", 0.2315], ["O", "6g", 0.0756, 0.1715, 0.7032], ["O", "6g", 0.1564, 0.4646, 0.0556], ["O", "6g", 0.1835, 0.6742, 0.4451]], "relaxed_in": "r²SCAN", "starting_structure": "a measured one from the Crystallography Open Database"}, "ground_state": {"method": "r²SCAN", "program": "our DFT code", "energy_above_hull_meV_per_atom": 0, "magnetic_order": "none"}, "notes_on_the_results": {"notes": ["From another starting structure this defect rearranged the whole cell, so a lower form exists, its energies are upper limits, and its levels may be wrong.", "Charges from +2 to −2 were calculated, in a supercell of 92 atoms whose images lie 11.6 Å apart. There, at one mean-value k-point, away from Γ, VASP relaxed 13 defect structures with PBEsol, and then, with r²SCAN, the best at each charge that the defect held. A relaxation stops, often at its first step in the second functional, once it is predicted to gain under 4 meV more in the first or 8 meV in the second, and that gain is counted. One that runs out of steps may have up to 50 meV left. The size correction (after Kumagai and Oba) uses a static permittivity taken as 14.0 to 14.9 by axis. In our DFT code's perturbation theory with r²SCAN a polar vibration is too near zero in frequency to fix the permittivity, and that vibration is taken as real and very soft. That functional gives this crystal a direct gap of only 0.43 eV, so the permittivity is a rough one, from a coarse k-mesh that avoids the points of high symmetry. Of three sites it is on the one that is lowest at a charge of 0, by 0.27 and 0.63 eV in PBEsol. Its other charges were started only there, and on another site its levels may differ.", "Aligned by the mean electrostatic potential, HSE06's valence-band top lies 0.62 eV below r²SCAN's, and its conduction-band bottom 0.12 eV above r²SCAN's, whose gap is 0.35 eV with the supercell's settings. These values leave out spin–orbit coupling, which hardly changes the ground state's gap. Unless it is said below, a deep level stays put while those edges move, so its depth changes by that edge's shift.", "At a charge of 0, its 3 nearest Ag (at first 2.13 to 2.54 Å away) move by up to 0.2 Å inwards, and its nearest Bi (at first 2.15 Å away) moves about 0.1 Å inwards. At a charge of +2, its 3 nearest Ag (at first 2.13 to 2.54 Å away) move by up to 0.1 Å outwards and 0.1 Å inwards, and its nearest Bi (at first 2.15 Å away) moves about 0.25 Å inwards.", "By these energies the crystal can't form from O₂ at 1000 K and 1 bar (−1.10 eV for O), so the growth that needs the least of that gas is taken, whether or not it is the best.", "These further numbers aren't settled. A state at a charge of +1 isn't counted, since a carrier might trap itself more deeply. If it is counted, then by r²SCAN's own states, at +2, +1 and 0, the metastable (+2/+1) lies 0.44 eV below the conduction-band bottom.", "The energy at a charge of +2 turns on whether one of its orbitals shifts with a band edge from r²SCAN to HSE06, so neither that nor its levels are settled. Whether a charge more positive than 0 is stable isn't known, since that turns on an energy that this method can't give.", "These numbers aren't settled, and are only for information. With the Fermi level at the valence-band top, the formation energy came out at −0.35 eV at a charge of +2. Counted from the valence-band top, the runs put the level (+2/0) at 0.51 eV.", "The remaining notes are on the crystal's structure and ground state.", "The ground state's band edges weren't searched for again with spin–orbit coupling, so its gap with that may be too wide."]}, "run_times": {"this_property": ["Our DFT code, r²SCAN single point (46 atoms, 16 k-points): 36 s on 4 vCPUs (Intel Xeon 6975P-C).", "Our DFT code, HSE06 single point with band energies (46 atoms, 9 k-points, bands at 1 k-point): 2.6 min on 32 vCPUs (AMD EPYC).", "Our DFT code, r²SCAN single point with band energies (46 atoms, 36 k-points, bands at 4 k-points): 46 s on 4 vCPUs (AMD EPYC 9R45).", "Our DFT code, r²SCAN DFPT permittivity and Born charges with their ground state (46 atoms, 16 k-points): 35 min on 16 vCPUs (AMD EPYC).", "Our DFT code, r²SCAN DFPT Γ-point phonons with their ground state (46 atoms, 16 k-points): 11 h on 16 vCPUs (AMD EPYC).", "pydefect, finite-size charge corrections, 11 runs: 2 to 4 s each on 4 vCPUs, summing to 29 s.", "Its runs, timed or not, include those on the perfect crystal, and any on an element, but not those behind its hull of competing phases."]}}